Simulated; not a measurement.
{"formula": "La2MgMnC", "space_group": "P4/mmm", "property": "relaxed structure and formation energy", "method": {"name": "r²SCAN", "program": "dft", "known_error": "On magnetic metals in our tests, it missed measured formation enthalpies by 0.08 eV per atom and volumes by 2% on average. Its competing phases and elements may have used any of our builds. Put on one zero, their energies agreed within 0.13 meV per atom in nine of ten, but about one magnetic run in fifty ended in another state."}, "notes": ["A learned potential took the relaxation's first steps, and DFT finished it. No distortion of lower symmetry was looked for, except any that an order of spins or orbitals brings, so the crystal may be unstable against one.", "The hull is built from a list of measured and predicted phases of these elements, in the same method. Most of those were relaxed by a learned potential and then loosely by DFT, which in a few left the potential's cell as it was.", "In our tests the cohesive energies of 22 transition metals missed by 0.4 eV per atom on average, and a compound carries its elements' errors in proportion.", "The states at the Fermi level are averaged over about 0.1 eV.", "Our list of phases has no other structure of this formula, so none was compared.", "r²SCAN can give a metal moments that are too large, or that the real one lacks, and can choose the wrong order."], "values": {"formation_energy_eV_per_atom": -0.145, "energy_above_hull_meV_per_atom": 45, "cohesive_energy_eV_per_atom": 4.23, "band_gap_eV": 0.0, "states_at_fermi_level_per_eV_per_atom": 0.5, "unenhanced_sommerfeld_coefficient_mJ_per_K2_per_mol_of_atoms": 1.17, "density_g_per_cm3": 5.17, "volume_Å3_per_atom": 23.7, "magnetic_order": "antiferromagnetic", "kind_of_order_is_decided_in_this_method": true, "net_moment_μB_per_formula_unit": 0.0, "dimensions_of_bonding": 3, "is_polar": false, "nearest_neighbours_Å": {"Mn–C": 1.95, "La–C": 2.76, "La–Mg": 3.38}, "neighbours": {"La": "2 C at 2.76 Å (180° apart), 4 Mg at 3.38 Å, 4 Mn at 3.38 Å and 6 La (2 at 3.89 and 4 at 3.90 Å)", "Mg": "8 La at 3.38 Å [cube]", "Mn": "2 C at 1.95 Å (180° apart) and 8 La at 3.38 Å", "C": "2 Mn at 1.95 Å (180° apart) and 4 La at 2.76 Å [CMn₂La₄ octahedron]"}, "shortest_distances_of_other_pairs_Å": {"Mg–Mg": 3.89, "Mn–Mn": 3.89, "Mg–Mn": 3.9}, "lowest_mixture_of_other_formulas": [{"formula": "LaMg", "space_group": "Pm-3m", "share_of_atoms": 0.37, "formation_energy_eV_per_atom": -0.125, "structure_is_from": "the Materials Project"}, {"formula": "La11Mn3C18", "space_group": "R-3", "share_of_atoms": 0.356, "formation_energy_eV_per_atom": -0.378, "structure_is_from": "the Materials Project"}, {"formula": "LaMn5", "space_group": "Amm2", "share_of_atoms": 0.2, "formation_energy_eV_per_atom": -0.022, "structure_is_by_analogy": true}, {"formula": "La4Mg", "space_group": "I4/mmm", "share_of_atoms": 0.074, "formation_energy_eV_per_atom": -0.065, "structure_is_from": "the Materials Project"}], "energy_above_that_mixture_meV_per_atom": 45}, "structure": {"cell": {"a": 5.516, "c": 3.894}, "sites": [["La", "2e", 0, 0.5, 0.5], ["Mg", "1a", 0, 0, 0], ["Mn", "1c", 0.5, 0.5, 0], ["C", "1d", 0.5, 0.5, 0.5]], "relaxed_in": "r²SCAN", "before_relaxation": {"source": "a calculated one from the Alexandria database", "space_group": "P4/mmm", "cell": {"a": 5.454, "c": 3.844}, "sites": [["La", "2e", 0, 0.5, 0.5], ["Mg", "1a", 0, 0, 0], ["Mn", "1c", 0.5, 0.5, 0], ["C", "1d", 0.5, 0.5, 0.5]]}}, "notes_on_the_results": {"notes": ["The formation energy is relative to double hcp La, hcp Mg, antiferromagnetic δ-Mn (lower in r²SCAN than its usual form) and graphite."]}, "run_times": {"relaxation_and_ground_state": ["The learned potential PET-OMat, first guess at the structure, which DFT may not use (5 atoms): 11 s on 4 vCPUs (AMD EPYC).", "r²SCAN single point, 11 runs: from 6 s (5 atoms, 360 k-points, spin-polarised, light settings) to 28 s (10 atoms, 180 k-points, spin-polarised, light settings) on 4 vCPUs, summing to 2.7 min.", "r²SCAN single point, 3 runs (spin-polarised): from 8 s (10 atoms, 400 k-points) to 17 s (20 atoms, 96 k-points, light settings) on 16 vCPUs, summing to 41 s.", "r²SCAN relaxation (5 atoms, 320 k-points, spin-polarised, 5 steps): 40 s on 4 vCPUs (Intel Xeon).", "r²SCAN relaxation, 2 runs (10 atoms, spin-polarised): 10 s (400 k-points, 4 steps) and 11 s (150 k-points, 5 steps) on 16 vCPUs (AMD EPYC).", "r²SCAN single point with band energies (10 atoms, 400 k-points, bands at 118 k-points, spin-polarised): 10 s on 16 vCPUs (AMD EPYC).", "Together these used 33 vCPU-minutes."]}}